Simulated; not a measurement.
{"formula": "Ca2Mg3Au2In", "space_group": "Cm", "property": "relaxed structure and formation energy", "method": {"name": "r²SCAN", "program": "our DFT code", "known_error": "On alloys and other crystals with few anions or none in our tests, it missed measured formation enthalpies by 0.05 eV per atom and volumes by 1.5% on average. Its competing phases and elements may have used any of our builds. Put on one zero, their energies agreed within 0.13 meV per atom in nine of ten, but about one magnetic run in fifty ended in another state."}, "notes": ["A learned potential took the relaxation's first steps, and DFT finished it. No distortion of lower symmetry was looked for, except any that an order of spins or orbitals brings, so the crystal may be unstable against one.", "The values with spin–orbit coupling rest on a further run, with no atom moved. All the others leave it out. In our tests on six compounds, our DFT code and VASP differed by 0.01 eV per atom on average in the coupling's effect on the formation energy.", "The hull is built from a list of measured and predicted phases of these elements, in the same method. Most of those were relaxed by a learned potential and then loosely by DFT, which in a few left the potential's cell as it was.", "In our tests the cohesive energies of 22 transition metals missed by 0.4 eV per atom on average, and a compound carries its elements' errors in proportion.", "The states at the Fermi level are averaged over about 0.1 eV.", "A label such as Ca1 counts that element's sites, in the structure's order.", "Our list of phases has no other structure of this formula, so none was compared."], "structure": {"cell": {"a": 10.587, "b": 4.354, "c": 8.226, "beta": 90.43}, "sites": [["Ca", "2a", 0, 0, 0], ["Ca", "2a", 0.1172, 0, 0.5061], ["Mg", "2a", 0.4014, 0, 0.6993], ["Mg", "2a", 0.4058, 0, 0.3106], ["Mg", "2a", 0.7142, 0, 0.1962], ["Au", "2a", 0.2898, 0, 0.0087], ["Au", "2a", 0.8315, 0, 0.5009], ["In", "2a", 0.6964, 0, 0.8062]], "relaxed_in": "r²SCAN", "before_relaxation": {"source": "a calculated one from the Open Quantum Materials Database", "space_group": "Cm", "cell": {"a": 10.617, "b": 4.453, "c": 8.08, "beta": 90.33}, "sites": [["Ca", "2a", 0, 0, 0], ["Ca", "2a", 0.1205, 0, 0.5045], ["Mg", "2a", 0.4058, 0, 0.6987], ["Mg", "2a", 0.4122, 0, 0.3089], ["Mg", "2a", 0.7125, 0, 0.1966], ["Au", "2a", 0.2898, 0, 0.0084], ["Au", "2a", 0.8357, 0, 0.5004], ["In", "2a", 0.6943, 0, 0.8056]]}}, "values": {"formation_energy_eV_per_atom": -0.578, "energy_above_hull_meV_per_atom": 27, "cohesive_energy_eV_per_atom": 2.9, "band_gap_eV": 0.0, "states_at_fermi_level_per_eV_per_atom": 0.46, "unenhanced_sommerfeld_coefficient_mJ_per_K2_per_mol_of_atoms": 1.08, "density_g_per_cm3": 5.8, "volume_Å3_per_atom": 23.7, "magnetic_order": "none", "formation_energy_with_spin_orbit_eV_per_atom": -0.594, "band_gap_with_spin_orbit_eV": 0.0, "states_at_fermi_level_with_spin_orbit_per_eV_per_atom": 0.45, "dimensions_of_bonding": 3, "is_polar": true, "nearest_neighbours_Å": {"Mg–Au": 2.76, "Au–In": 2.9, "Ca–Au": 3.02}, "neighbours": {"Ca1": "3 Au (1 at 3.07 and 2 at 3.11 Å), 3 In (2 at 3.41 and 1 at 3.58 Å) and 7 Mg at 3.44 to 3.53 Å", "Ca2": "3 Au (1 at 3.02 and 2 at 3.14 Å), 8 Mg at 3.39 to 3.54 Å and 2 In at 3.39 Å", "Mg1": "3 Au (1 at 2.81 and 2 at 2.82 Å), 1 Mg at 3.20 Å, 3 In (2 at 3.20 and 1 at 3.24 Å) and 5 Ca (1 at 3.39, 2 at 3.45 and 2 at 3.54 Å)", "Mg2": "3 Au (1 at 2.76 and 2 at 2.80 Å), 4 Mg (2 at 3.12, 1 at 3.20 and 1 at 3.40 Å) and 5 Ca (1 at 3.46, 2 at 3.50 and 2 at 3.51 Å)", "Mg3": "3 Au at 2.79 Å, 3 Mg (2 at 3.12 and 1 at 3.40 Å), 1 In at 3.21 Å and 5 Ca (1 at 3.44, 2 at 3.51 and 2 at 3.53 Å) [distorted cuboctahedron]", "Au1": "4 Mg (1 at 2.76, 2 at 2.79 and 1 at 2.81 Å), 2 In at 2.91 Å and 3 Ca (1 at 3.07 and 2 at 3.11 Å)", "Au2": "5 Mg (1 at 2.79, 2 at 2.80 and 2 at 2.82 Å), 1 In at 2.90 Å and 3 Ca (1 at 3.02 and 2 at 3.14 Å)", "In": "3 Au (1 at 2.90 and 2 at 2.91 Å), 4 Mg (2 at 3.20, 1 at 3.21 and 1 at 3.24 Å) and 5 Ca (2 at 3.39, 2 at 3.41 and 1 at 3.58 Å)"}, "lowest_mixture_of_other_formulas": [{"formula": "CaMgAu", "space_group": "Pnma", "share_of_atoms": 0.562, "formation_energy_eV_per_atom": -0.685, "structure_is_from": "OQMD"}, {"formula": "Mg3Au", "space_group": "P6_3cm", "share_of_atoms": 0.25, "formation_energy_eV_per_atom": -0.434, "structure_is_from": "the Materials Project"}, {"formula": "CaIn2", "space_group": "P6_3/mmc", "share_of_atoms": 0.188, "formation_energy_eV_per_atom": -0.594, "structure_is_from": "the Materials Project"}], "energy_above_that_mixture_meV_per_atom": 27}, "notes_on_the_results": {"notes": ["The formation energy is relative to fcc Ca, hcp Mg, fcc Au and tetragonal In.", "No moments survive from a start with parallel spins."]}, "run_times": {"relaxation_and_ground_state": ["The learned potential PET-MAD, first guess at the structure, which DFT may not use (8 atoms): 12 s on 4 vCPUs (AMD EPYC).", "Our DFT code, r²SCAN single point, 2 runs (8 atoms): 14 s (200 k-points, light settings) and 26 s (60 k-points, spin-polarised) on 4 vCPUs (AMD EPYC).", "Our DFT code, r²SCAN single point, 2 runs (8 atoms): 10 s (200 k-points, spin-polarised, light settings) and 22 s (450 k-points) on 16 vCPUs.", "Our DFT code, r²SCAN relaxation, 2 runs (8 atoms): 22 s (240 k-points, 8 steps) and 22 s (450 k-points, 4 steps) on 16 vCPUs (AMD EPYC).", "Our DFT code, r²SCAN single point with band energies (8 atoms, 240 k-points, bands at 324 k-points): 19 s on 16 vCPUs (AMD EPYC).", "Our DFT code, r²SCAN single point with density of states (8 atoms, 108 k-points, 864-point k-mesh for the density of states): 18 s on 16 vCPUs (AMD EPYC).", "Our DFT code, r²SCAN+SOC single point with density of states (8 atoms, 108 k-points, 864-point k-mesh for the density of states): 48 s on 16 vCPUs (AMD EPYC).", "Together these used 46 vCPU-minutes."]}}